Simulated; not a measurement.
{"formula": "RbLiMg2Cl6", "space_group": "C2/c", "property": "relaxed structure and formation energy", "method": {"name": "r²SCAN+rVV10", "program": "dft"}, "notes": ["The hull is built from a list of measured and predicted phases of these elements, in the same method. Most of those were relaxed by a learned potential and then loosely by DFT, which in a few left the potential's cell as it was.", "A label such as Cl1 counts that element's sites, in the structure's order.", "The formation energy is relative to bcc Rb, bcc Li, hcp Mg and Cl₂ molecules.", "Our list of phases has no other structure of this formula, so none was compared.", "The gap of a halide in r²SCAN+rVV10 is typically 25 to 35% too narrow, by our tests."], "caution": "Some of these results are doubtful; see the notes after them.", "structure": {"cell": {"a": 13.52, "b": 11.972, "c": 7.582, "beta": 113.23}, "sites": [["Rb", "4e", 0, 0.1656, 0.25], ["Li", "4e", 0, 0.8227, 0.25], ["Mg", "8f", 0.1935, 0.4336, 0.1821], ["Cl", "8f", 0.1213, 0.2729, 0.0121], ["Cl", "8f", 0.1199, 0.0587, 0.6737], ["Cl", "8f", 0.1382, 0.4211, 0.4478]], "relaxed_in": "r²SCAN+rVV10", "before_relaxation": {"source": "a calculated one from the Alexandria database", "space_group": "C2/c", "cell": {"a": 13.396, "b": 13.795, "c": 7.608, "beta": 111.43}, "sites": [["Rb", "4e", 0, 0.1159, 0.25], ["Li", "4e", 0, 0.7908, 0.25], ["Mg", "8f", 0.1875, 0.4216, 0.1758], ["Cl", "8f", 0.1026, 0.2764, 0.0473], ["Cl", "8f", 0.124, 0.09, 0.7034], ["Cl", "8f", 0.1416, 0.4505, 0.4497]]}}, "values": {"formation_energy_eV_per_atom": -2.138, "energy_above_hull_meV_per_atom": 110, "cohesive_energy_eV_per_atom": 3.53, "band_gap_eV": 5.51, "gap_is_direct": false, "least_direct_gap_eV": 5.57, "density_g_per_cm3": 2.08, "volume_Å3_per_atom": 28.19, "magnetic_order": "none", "dimensions_of_bonding": 3, "is_polar": false, "nearest_neighbours_Å": {"Mg–Cl": 2.31, "Li–Cl": 2.32, "Rb–Cl": 3.15}, "neighbours": {"Rb": "8 Cl at 3.15 to 3.59 Å", "Li": "4 Cl (2 at 2.32 and 2 at 2.39 Å) [LiCl₄ tetrahedron, angles 101 to 121°]", "Mg": "4 Cl at 2.31 to 2.41 Å [MgCl₄ tetrahedron, angles 102 to 124°]", "Cl1": "1 Mg at 2.31 Å, 1 Li at 2.32 Å and 1 Rb at 3.15 Å", "Cl2": "1 Mg at 2.32 Å, 1 Li at 2.39 Å and 2 Rb at 3.24 and 3.30 Å", "Cl3": "2 Mg at 2.39 and 2.41 Å (118° apart) and 1 Rb at 3.59 Å"}, "shortest_distances_of_other_pairs_Å": {"Rb–Li": 3.79}, "lowest_mixture_of_other_formulas": [{"formula": "RbMgCl3", "space_group": "P6_3/mmc", "share_of_atoms": 0.5, "formation_energy_eV_per_atom": -2.307, "structure_is_from": "the Materials Project"}, {"formula": "Li2MgCl4", "space_group": "Imma", "share_of_atoms": 0.35, "formation_energy_eV_per_atom": -2.171, "structure_is_from": "the Materials Project"}, {"formula": "MgCl2", "space_group": "R-3m", "share_of_atoms": 0.15, "formation_energy_eV_per_atom": -2.229, "structure_is_from": "the Materials Project"}], "energy_above_that_mixture_meV_per_atom": 110}, "notes_on_the_results": {"notes": ["DFT reaches this structure both by itself and after a learned potential has taken the relaxation's first steps. No distortion of lower symmetry was looked for, except any that an order of spins or orbitals brings, so the crystal may be unstable against one.", "The crystal's relaxation moved far from the starting structure.", "Through its 4 Cl, Li shares corners with 4 Mg. Through its 4 Cl, Mg shares corners with 2 Li and 2 Mg (Mg–Cl–Mg 118°). That count leaves out Rb.", "No moments survive from a start with parallel spins.", "The band gap is indirect, from the zone-boundary point k = (1, 0, 0) to Γ. The least direct gap lies at Γ. Here k is in the reciprocal axes of the conventional cell."], "on_the_method": {"known_error": "On compounds with a large volume per atom in our tests, it missed measured formation enthalpies by 0.06 eV per atom and volumes by 1.7% on average. Its competing phases and elements may have used any of our builds. Put on one zero, their energies agreed within 0.13 meV per atom in nine of ten, but about one magnetic run in fifty ended in another state."}}, "run_times": {"relaxation_and_ground_state": ["The learned potential PET-MAD, first guess at the structure, which DFT may not use (20 atoms): 10 s on 4 vCPUs (Intel Xeon).", "r²SCAN+rVV10 single point, 3 runs (20 atoms): from 11 s (75 k-points) to 16 s (18 k-points, spin-polarised) on 16 vCPUs (Intel Xeon), summing to 41 s.", "r²SCAN+rVV10 relaxation, 4 runs (20 atoms): from 4 s (18 k-points, 2 steps) to 18 s (18 k-points, 10 steps) on 16 vCPUs, summing to 40 s.", "r²SCAN+rVV10 single point with band energies, 2 runs (20 atoms, 18 k-points): 8 s (bands at 10 k-points) and 16 s (bands at 66 k-points) on 16 vCPUs (Intel Xeon).", "Together these used 29 vCPU-minutes."]}}